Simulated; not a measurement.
{"formula": "C13H11NO5S", "space_group": "P-1", "property": "relaxed structure and formation energy", "method": {"name": "r²SCAN+rVV10", "program": "dft", "known_error": "On molecular and organic crystals with hydrogen in our tests, none with a Hubbard U, it put 14 formation energies 0.1 eV per atom below their measured enthalpies, and made volumes 5% too small, on average. Its competing phases and elements may have used any of our builds. Put on one zero, their energies agreed within 0.13 meV per atom in nine of ten, but about one magnetic run in fifty ended in another state."}, "notes": ["The hull is built from a list of measured and predicted phases of these elements, in the same method. Most of those were relaxed by a learned potential and then loosely by DFT, which in a few left the potential's cell as it was.", "The formation energy leaves out zero-point energy, which matters with so much hydrogen.", "The cohesive energy is relative to free atoms, and not to free molecules.", "An organic compound can lie far above the hull and still keep, since its bonds change only over high barriers.", "The groups are judged by their atoms' distances, and leave out bonds to metals.", "A label such as C1 counts that element's sites, in the structure's order.", "The formation energy is relative to graphite, H₂ molecules, O₂ molecules, N₂ molecules and orthorhombic S₈.", "Our list of phases has no other structure of this formula, so none was compared.", "In a crystal of molecules, the gap in r²SCAN+rVV10 was typically 35 to 45% narrower than by G₀W₀ in our tests."], "values": {"formation_energy_eV_per_atom": -0.279, "energy_above_hull_meV_per_atom": 268, "cohesive_energy_eV_per_atom": 5.05, "band_gap_eV": 3.24, "gap_is_direct": false, "least_direct_gap_eV": 3.31, "density_g_per_cm3": 1.59, "volume_Å3_per_atom": 9.87, "magnetic_order": "none", "covalent_groups_of_non_metals_per_formula_unit": {"C13H11NO5S": 1}, "dimensions_of_bonding": 0, "is_polar": false, "nearest_neighbours_Å": {"C–H": 1.08, "C–O": 1.19, "O–N": 1.37, "C–C": 1.38, "C–S": 1.79}, "neighbours": {"C1": "3 C (2 at 1.40 and 1 at 1.48 Å)", "C2 and C10": "1 O at 1.21 Å, 1 N at 1.39 Å and 1 C at 1.50 Å", "C3 and C8": "2 H at 1.09 Å (108 to 109° apart) and 2 C at 1.50 to 1.53 Å (C–C–C 106°)", "C4, C6, C7, C9 and C11": "1 H at 1.08 to 1.09 Å and 2 C at 1.38 to 1.40 Å (C–C–C 120°)", "C5": "1 O at 1.21 Å, 1 C at 1.48 Å (O–C–C 124°) and 1 S at 1.79 Å", "C12": "2 O at 1.19 and 1.39 Å and 1 C at 1.50 Å", "C13": "2 H at 1.09 Å (109° apart), 1 C at 1.50 Å and 1 S at 1.80 Å (C–C–S 112°)", "H1, H2, H3, H4, H5, H6, H7, H8, H9, H10 and H11": "1 C at 1.08 to 1.09 Å", "O1, O2, O4 and O5": "1 C at 1.19 to 1.21 Å", "O3": "1 N at 1.37 Å and 1 C at 1.39 Å (N–O–C 112°)", "N": "1 O at 1.37 Å and 2 C at 1.39 Å", "S": "2 C at 1.79 and 1.80 Å (98° apart)"}, "lowest_mixture_of_other_formulas": [{"formula": "C", "share_of_atoms": 0.419}, {"formula": "H2O", "space_group": "R-3", "share_of_atoms": 0.339, "formation_energy_eV_per_atom": -1.067, "structure_is_from": "the Materials Project"}, {"formula": "(NH4)2SO4", "space_group": "Pna2_1", "share_of_atoms": 0.181, "formation_energy_eV_per_atom": -0.92, "structure_is_from": "the Materials Project"}, {"formula": "(NH4)2S5", "space_group": "P2_1/c", "share_of_atoms": 0.06, "formation_energy_eV_per_atom": -0.3, "structure_is_from": "the Materials Project"}], "energy_above_that_mixture_meV_per_atom": 268}, "structure": {"cell": {"a": 6.426, "b": 8.147, "c": 12.654, "alpha": 86.3, "beta": 80.89, "gamma": 69.28}, "sites": [["C", "2i", 0.0043, 0.249, 0.0013], ["C", "2i", 0.027, 0.749, 0.5194], ["C", "2i", 0.0293, 0.6872, 0.4097], ["C", "2i", 0.0262, 0.5644, 0.1554], ["C", "2i", 0.0902, 0.8158, 0.8974], ["C", "2i", 0.1277, 0.6257, 0.0642], ["C", "2i", 0.2066, 0.3704, 0.8172], ["C", "2i", 0.1986, 0.7502, 0.3347], ["C", "2i", 0.2378, 0.1842, 0.9735], ["C", "2i", 0.3165, 0.8164, 0.4065], ["C", "2i", 0.3387, 0.2437, 0.8817], ["C", "2i", 0.3754, 0.7689, 0.655], ["C", "2i", 0.4189, 0.856, 0.7459], ["H", "2i", 0.0835, 0.5438, 0.4122], ["H", "2i", 0.1414, 0.2617, 0.6099], ["H", "2i", 0.1275, 0.4647, 0.2055], ["H", "2i", 0.1169, 0.8598, 0.2834], ["H", "2i", 0.2841, 0.4188, 0.7457], ["H", "2i", 0.3091, 0.5731, 0.0435], ["H", "2i", 0.3223, 0.6466, 0.2844], ["H", "2i", 0.3364, 0.0886, 0.0262], ["H", "2i", 0.3105, 0.9929, 0.7533], ["H", "2i", 0.4061, 0.1507, 0.271], ["H", "2i", 0.5202, 0.1914, 0.8603], ["O", "2i", 0.0241, 0.0873, 0.1648], ["O", "2i", 0.0874, 0.2613, 0.3965], ["O", "2i", 0.2379, 0.8956, 0.5934], ["O", "2i", 0.4453, 0.6162, 0.634], ["O", "2i", 0.4805, 0.8585, 0.3868], ["N", "2i", 0.1921, 0.8246, 0.508], ["S", "2i", 0.3907, 0.7421, 0.8708]], "relaxed_in": "r²SCAN+rVV10", "before_relaxation": {"source": "a measured one from the Crystallography Open Database", "space_group": "P-1", "cell": {"a": 6.516, "b": 8.526, "c": 12.919, "alpha": 84.33, "beta": 80.58, "gamma": 69.19}, "sites": [["C", "2i", 0.0037, 0.2471, 0.0037], ["C", "2i", 0.0199, 0.7485, 0.5227], ["C", "2i", 0.0242, 0.6993, 0.4134], ["C", "2i", 0.0264, 0.5672, 0.1519], ["C", "2i", 0.0989, 0.8177, 0.8961], ["C", "2i", 0.1232, 0.6271, 0.0595], ["C", "2i", 0.1937, 0.365, 0.8182], ["C", "2i", 0.195, 0.7507, 0.3414], ["C", "2i", 0.2285, 0.1835, 0.973], ["C", "2i", 0.3121, 0.8132, 0.4096], ["C", "2i", 0.3267, 0.2412, 0.8801], ["C", "2i", 0.3759, 0.7696, 0.6598], ["C", "2i", 0.4242, 0.849, 0.7445], ["H", "2i", 0.0633, 0.5773, 0.4132], ["H", "2i", 0.1199, 0.2445, 0.6111], ["H", "2i", 0.1202, 0.4767, 0.1959], ["H", "2i", 0.1235, 0.8413, 0.2922], ["H", "2i", 0.2629, 0.407, 0.7526], ["H", "2i", 0.2853, 0.5783, 0.0381], ["H", "2i", 0.2989, 0.654, 0.3027], ["H", "2i", 0.3224, 0.0922, 0.0164], ["H", "2i", 0.3239, 0.9659, 0.749], ["H", "2i", 0.4223, 0.1533, 0.2713], ["H", "2i", 0.4885, 0.1924, 0.8578], ["O", "2i", 0.0234, 0.0882, 0.1652], ["O", "2i", 0.0782, 0.2739, 0.3933], ["O", "2i", 0.2361, 0.8831, 0.5919], ["O", "2i", 0.4307, 0.6281, 0.6344], ["O", "2i", 0.4601, 0.8661, 0.3913], ["N", "2i", 0.1871, 0.8152, 0.5084], ["S", "2i", 0.3864, 0.7365, 0.867]]}}, "measured": ["Measured at 298 K: a = 6.516 Å, b = 8.526 Å, c = 12.919 Å, α = 84.33°, β = 80.58° and γ = 69.19° (Rukiah and Al-Ktaifani, Acta Crystallographica C, 2011; COD 2018077). The relaxed volume is 7.5% smaller. In the measured cell, the relaxed fractional coordinates put every atom but H within 0.14 Å of its measured place, and every H within 0.27 Å. A measured place of H is often rough, above all where it was found with X-rays, which hardly see H and put it too near the atom that it is bonded to."], "notes_on_the_results": {"notes": ["DFT reaches this structure both by itself and after a learned potential has taken the relaxation's first steps. No distortion of lower symmetry was looked for, except any that an order of spins or orbitals brings, so the crystal may be unstable against one.", "Its volume ends 7% smaller than in the measured structure from which it began. The calculation leaves out thermal and zero-point expansion.", "The strongest bonds, judged by their lengths, form separate C₁₃H₁₁O₅NS groups, and the shortest contact between those is H–H at 2.12 Å. Between atoms other than H it is C–O at 2.98 Å.", "No moments survive from a start with parallel spins.", "The band gap is indirect, from a point near k = (0.26, −0.21, 0.33) to the zone-boundary point k = (0.5, 0, 0). The least direct gap lies at a point near k = (0.41, −0.08, 0.34). Here k is in the reciprocal axes of the conventional cell."]}, "run_times": {"relaxation_and_ground_state": ["The learned potential PET-MAD, first guess at the structure, which DFT may not use (62 atoms): 34 s on 4 vCPUs (Intel Xeon).", "r²SCAN+rVV10 single point, 2 runs (62 atoms, 18 k-points, spin-polarised): 8 to 13 s each on 16 vCPUs (AMD EPYC).", "r²SCAN+rVV10 relaxation, 5 runs (62 atoms): from 7 s (12 k-points, 5 steps) to 61 s (18 k-points, 15 steps) on 16 vCPUs, summing to 2.4 min.", "r²SCAN+rVV10 single point with band energies, 3 runs (62 atoms, 18 k-points): from 10 s (bands at 52 k-points) to 29 s (bands at 45 k-points) on 16 vCPUs, summing to 55 s.", "Together these used 61 vCPU-minutes."]}}